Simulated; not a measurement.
{"formula": "NaCu2AcF8", "space_group": "I422", "property": "altermagnetism and spin splitting", "method": {"name": "r²SCAN+U (U = 3 eV on Cu)", "program": "dft", "known_error": "Its classing of a given order agreed with a second analysis for all 137 antiferromagnets in our tests, so it is as sure as the calculated order and structure."}, "notes": ["These values belong to the calculated collinear order, which may well not be the real one, and another order would have others.", "The values leave out spin–orbit coupling.", "The remaining notes are on the crystal's structure and ground state.", "In our tests on five chlorides and bromides, the gap in r²SCAN with a U was up to 1.5 eV too narrow. We have tested no fluoride, whose gap may be several eV too narrow.", "r²SCAN+U can choose the wrong magnetic order, or give one to a crystal that really has none."], "caution": "The crystal's structure or ground state is in some doubt; see the notes after the results.", "structure": {"cell": {"a": 5.581, "c": 10.714}, "sites": [["Na", "2a", 0, 0, 0], ["Cu", "4d", 0, 0.5, 0.25], ["Ac", "2b", 0, 0, 0.5], ["F", "16k", 0.1687, 0.3238, 0.8729]], "relaxed_in": "r²SCAN+U (U = 3 eV on Cu)", "starting_structure": "a guess, made by putting other elements into another crystal's structure, and relaxing or resizing it with learned potentials"}, "values": {"is_altermagnet": false, "largest_spin_moment_within_a_sphere_μB": 0.79, "best_other_order_less_best_altermagnet_meV_per_magnetic_atom": -0.5}, "ground_state": {"method": "r²SCAN+U", "program": "dft", "energy_above_hull_meV_per_atom": 35, "magnetic_order": "antiferromagnetic", "kind_of_order_is_decided_in_this_method": false}, "notes_on_the_results": {"notes": ["In the calculated order, spins are parallel out to 3.95 Å, and opposed in all of the Cu–Cu pairs at 5.36 Å and in none at 5.58 Å. The real crystal's pattern can be another.", "It isn't an altermagnet, since a translation takes one spin's atoms to the other's, which makes the two spins' bands the same at every k-point. Of the orders that were searched, the best altermagnet lies 0.5 meV per Cu higher. That compares the best order of each sort on the structure and k-points of the search's rougher runs, and so leaves out what each gains by relaxing.", "The remaining notes are on the crystal's structure and ground state.", "The magnetic order is undecided, since the lowest states are too close to rank with confidence.", "The gap depends on the order: in r²SCAN+U and on the same k-points, another state, with a net moment of 2.0 μB per formula unit, has a gap that is 0.18 eV narrower."]}}